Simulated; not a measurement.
{"film": "amorphous InGaZnO₄ (cooled at 270 K/ps)", "defect": "one H in an oxygen vacancy", "method": "Plane-wave PAW DFT in VASP 6.6.1, with the potentials In_d, Ga_d_GW, Zn, O and H, at 450 eV, in a periodic amorphous cell of about 72 metal atoms, made self-consistent at the one k-point (¼, ¼, ¼). Each run begins with a rough one in PBEsol, which in a charged cell gives a BRMIX warning, as it starts from neutral atoms. Every run is a single point at a structure that r²SCAN relaxed in our DFT code, in a cell that a learned potential had quenched. A defect's structure is a minimum from a search about one site. It needn't be the lowest there, nor its charge the stable one. The cell has one defect for about 100 O, and a uniform background cancels any charge. Its O are matched to the perfect film's by the least movement, which also names any vacant site, and a distance from the defect is from the nearest of that site and its H. r²SCAN and LAK are meta-GGAs, and HSE06 is a screened hybrid. A quadrupole coupling, as NMR sees it, is C_Q = eQV_zz/h, where V_zz is the largest principal value in size of the electric field gradient at the nucleus, with the atoms at rest and no spin. η is that tensor's asymmetry, from 0 to 1, and near 1 the sign of C_Q means little. Q is 2.85783 for ²H, −25.58 for ¹⁷O, 772 for ¹¹⁵In, 107 for ⁷¹Ga and 122 for ⁶⁷Zn, in mb (Pyykkö, Mol. Phys. 116, 1328, 2018), the last good to 8%. The cores are frozen, so their polarisation is left out. The atoms described are any H, any hydroxyl's O, the nearest metal to any H on metal and, where electrons are trapped, the nearby metal or pair of metals whose spheres gain most s electrons in r²SCAN. Beside an H, those must also match the metals that hold the electrons in our DFT code. If that leaves no O or no metal, the most changed one is added, which is that within 4 Å whose 1s level the defect moves most, up or down. In, Ga and Zn count as bonded to O within 2.65, 2.35 and 2.5 Å, and to H within 2.45, 2.2 and 2.25, and H to O within 1.3.", "film's_making": "The film is modelled by 8 cubic, periodic and stoichiometric cells of 168 atoms, with no surface and no hydrogen of their own. A learned potential cooled each from a melt, at 270 K/ps from 1,900 to 700 K, at no pressure. r²SCAN relaxed the cells to zero pressure, though a cube keeps a shear stress of about 1 GPa, and aged them: it put a vacancy (neutral, and +2) or a proton at each O, or a hydride beside each metal atom, relaxed, undid that and relaxed again, and kept any form that was over 0.04 eV lower with no O–O or metal–metal bond. A wider search can still find lower ones. A sputtered or ALD film isn't made so, and its structure may differ.", "known_errors": "Against PySCF's r²SCAN with all electrons in 11 small molecules, the gradients at In, Ga and Zn were on average 10 to 12% too small with the usual potentials, and 2 to 4% with semicore ones, which free the next s and p shells. With either they were about 4% too small at O, and 3% too large at H. In four cells of amorphous InGaZnO₄, semicore potentials raised In's by 10%, Ga's by 9% and Zn's by 4%. No value here is corrected for that. In five defects' cells with the usual potentials, a cutoff of 600 eV or four k-points moved an element's in r²SCAN by under 1% on average. No larger cell was tried, and no second code has repeated a film.", "lab_check": "Against seven measured couplings of Zn, Ga and O in crystalline oxides and hydroxides, r²SCAN's median miss was 20%, which misses our bar of 15%, LAK's 20% and HSE06's 18%. r²SCAN's were 20 to 26% too small at three Ga, 43% at the one Zn, and up to 17% too large at three O. With semicore potentials, which we tried afterwards, its median miss was 18%. We found none at In or H, or in a film.", "series": "Quadrupole couplings: single H atoms in oxygen vacancies in amorphous InGaZnO₄ (cooled at 270 K/ps)", "cell": {"name": "cell 3, site 101", "atoms_with_no_defect": "In24 Ga24 Zn24 O96", "side_Å": 13.01, "film's_density_g/cm³": 5.75}, "charge": "−1", "hydrogen_is": "H on metal", "metals_about_the_vacant_site_in_the_perfect_film": "In2Ga", "atoms_within_4_Å_of_the_defect_or_described_below,_by_their_numbers_in_this_cell,_xyz_in_Å": "the vacant site: 0.46 -0.55 0.48; H 167: 0.00 0.00 0.00; Ga 46: -0.60 -0.96 1.56; O 113: 1.20 -0.65 2.13; In 19: 1.42 1.18 -0.18; O 124: -2.15 -1.31 0.58; O 98: -0.34 -2.88 1.56; In 9: 2.02 -2.60 1.40; O 112: 2.23 -2.54 -0.69; O 106: 0.96 2.27 1.59; O 116: 0.64 2.39 -1.72; O 160: -1.24 0.21 2.91; O 80: 3.28 0.33 -0.58; Ga 35: -0.22 1.81 2.94; Ga 34: -3.42 -0.69 -0.56; Ga 33: 1.99 0.07 3.67; O 102: -3.42 1.15 -1.01; Zn 56: -2.15 -3.28 0.66; Zn 48: 3.88 -1.52 -0.94; O 149: -3.05 -1.33 -2.20; In 12: 4.52 -1.80 2.75", "about_this_form": ["In r²SCAN this form's highest filled level lies over the conduction edge or within 0.3 eV of it, so in a larger cell the band may take its electrons.", "Its H is bonded as at charge +1, and metals nearby trap the two further electrons. Except in Ga-rich films with no In, such forms nearly always lie over their site's form at +1 in HSE06, even with the Fermi level at the conduction edge."], "nuclei": [{"nucleus": "²H of atom 167", "is": "an H on metal", "neighbours_(and_how_many_O_each_metal_has)": "In at 1.85 Å (4 O), Ga at 1.93 Å (4 O); nearest O at 2.53 and 2.58 Å", "C_Q_MHz": {"r²SCAN": 0.05, "LAK": 0.052, "HSE06": 0.052}, "η": {"r²SCAN": 0.27, "LAK": 0.27, "HSE06": 0.27}}, {"nucleus": "¹⁷O of atom 80", "is": "the most changed O within 4 Å", "neighbours_(and_how_many_O_each_metal_has)": "Zn at 1.98 Å (4 O), Zn at 1.98 Å (5 O), In at 2.08 Å (4 O), Zn at 2.19 Å (4 O)", "from_the_defect_Å": 3.14, "in_the_perfect_film": "Zn at 1.91 Å (4 O), Zn at 1.92 Å (5 O), In at 2.03 Å (5 O)", "moved_from_there_Å": 0.38, "in_the_perfect_film_in_r²SCAN": {"C_Q_MHz": 4.64, "η": 0.66}, "C_Q_MHz": {"r²SCAN": -3.15, "LAK": -2.91, "HSE06": -3.4}, "η": {"r²SCAN": 0.61, "LAK": 0.51, "HSE06": 0.62}}, {"nucleus": "¹¹⁵In of atom 19", "is": "the nearest metal to an H on metal", "neighbours": "O at 2.08, 2.11, 2.13 and 2.48 Å; H at 1.85 Å; nearest metal Ga at 3.03 Å", "from_the_defect_Å": 1.85, "in_the_perfect_film": "O at 2.03, 2.09, 2.13, 2.13 and 2.42 Å; nearest metal Ga at 3.03 Å", "moved_from_there_Å": 0.07, "in_the_perfect_film_in_r²SCAN": {"C_Q_MHz": 235, "η": 0.56}, "C_Q_MHz": {"r²SCAN": -135, "LAK": -134, "HSE06": -144}, "η": {"r²SCAN": 0.77, "LAK": 0.75, "HSE06": 0.76}}, {"nucleus": "¹¹⁵In of atom 9", "is": "a metal with a share of the trapped electrons", "neighbours": "O at 2.10, 2.24, 2.26 and 2.38 Å; nearest metal In at 2.95 Å", "from_the_defect_Å": 2.73, "in_the_perfect_film": "O at 2.04, 2.08, 2.18, 2.19 and 2.24 Å; nearest metal Ga at 2.88 Å", "moved_from_there_Å": 0.7, "s_electrons_gained_in_r²SCAN": 0.18, "in_the_perfect_film_in_r²SCAN": {"C_Q_MHz": -234, "η": 0.67}, "C_Q_MHz": {"r²SCAN": -179, "LAK": -194, "HSE06": -196}, "η": {"r²SCAN": 0.56, "LAK": 0.5, "HSE06": 0.54}}, {"nucleus": "¹¹⁵In of atom 12", "is": "a metal with a share of the trapped electrons", "neighbours": "O at 2.17, 2.24, 2.26, 2.26 and 2.49 Å; nearest metal In at 2.95 Å", "from_the_defect_Å": 4.81, "in_the_perfect_film": "O at 2.12, 2.15, 2.26, 2.27, 2.27 and 2.35 Å; nearest metal In at 3.00 Å", "moved_from_there_Å": 0.38, "s_electrons_gained_in_r²SCAN": 0.07, "in_the_perfect_film_in_r²SCAN": {"C_Q_MHz": 158, "η": 0.94}, "C_Q_MHz": {"r²SCAN": 99, "LAK": 97, "HSE06": 106}, "η": {"r²SCAN": 0.45, "LAK": 0.48, "HSE06": 0.42}}], "other_atoms_within_4_Å": {"columns": "the atom (and its neighbours), its distance from the defect in Å, C_Q in MHz in the perfect film in r²SCAN, the same here in r²SCAN, LAK and HSE06, and η here in r²SCAN", "rows": ["Ga 46 (4 O and 1 H, was 4 O) 1.57 22.7 26.1 26.2 27.4 0.68", "O 113 (InGa2) 1.80 -4.11 -4.55 -4.36 -4.80 0.81", "O 124 (Ga2Zn) 2.58 5.35 5.54 5.17 5.73 0.68", "O 98 (In2GaZn) 2.69 3.76 3.80 3.40 4.06 0.75", "O 112 (InGaZn) 2.91 6.01 4.96 4.49 5.17 0.60", "O 106 (InGa2) 2.93 5.82 5.96 5.57 6.18 0.59", "O 116 (In2Zn) 3.01 5.39 5.57 5.17 5.75 0.53", "O 160 (Ga3) 3.06 6.61 6.93 6.54 7.10 0.39", "Ga 35 (4 O) 3.46 13.5 13.0 12.9 13.2 0.24", "Ga 34 (4 O) 3.54 -17.1 15.2 15.3 16.0 0.97", "Ga 33 (4 O) 3.58 23.7 -9.1 -9.0 -9.3 0.50", "O 102 (InGa2) 3.75 4.10 4.48 4.07 4.73 0.13", "Zn 56 (4 O) 3.78 -21.2 -21.1 -21.4 -22.1 0.21", "Zn 48 (4 O) 3.82 10.1 12.9 13.3 13.3 0.51", "O 149 (InGaZn) 3.99 5.00 4.80 4.32 5.03 0.62"]}, "run_times": ["r²SCAN ground state, with core levels and field gradients, in VASP, 2 runs (168 atoms): 584 to 626 s each on 16 vCPUs (AMD EPYC).", "LAK ground state, with core levels and field gradients, in VASP (168 atoms): 914 s on 16 vCPUs (AMD EPYC).", "HSE06 ground state, with core levels and field gradients, in VASP (168 atoms): 3,676 s on 16 vCPUs (AMD EPYC)."]}